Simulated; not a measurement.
{"formula": "Fr2CaZn3F12", "space_group": "R-3m", "property": "electric field gradients and quadrupole couplings", "method": {"name": "r²SCAN", "program": "dft", "known_error": "In our tests on 74 crystals, none a known magnet or with a U, 83 quadrupole couplings lay typically 10% from the measured ones, but small ones can be far off, and in four salts with nearly degenerate d orbitals Fe's Mössbauer splittings were mostly 1.6 to 3 times too large."}, "notes": ["The gradients are for atoms at rest. Vzz is the tensor's principal value of largest size. A coupling is the size of eQVzz/h, for the isotope's tabulated quadrupole moment Q (Stone, IAEA, INDC(NDS)-0833, 2021). A site's number counts its element's sites in the structure's order.", "We haven't compared a gradient at Fr with measurement, so the known error doesn't cover it.", "The gradients are those of the magnetic state, whose order, uneven filling of the orbitals or slight distortion can give a site a gradient or an asymmetry that the structure's symmetry forbids. Where it makes a site's atoms differ, the largest is given. An NQR line leaves out the hyperfine field of that order, which would split it.", "The values leave out spin–orbit coupling.", "The remaining notes are on the crystal's structure and ground state.", "Nearly all the compounds of Fr from which the hull is built are copies of like elements' compounds, so a missing competing phase is likelier than usual.", "Without a U, r²SCAN can turn an insulating oxide or halide with moments into a metal.", "r²SCAN can give a metal moments that are too large, or that the real one lacks, and can choose the wrong order."], "caution": "Some of these results are doubtful; see the notes after them.", "values": {"sites": {"Fr": {"Vzz_1e21_V_per_m2": -2.83, "asymmetry": 0.0}, "Ca": {"Vzz_1e21_V_per_m2": 2.16, "asymmetry": 0.0, "isotope": "43Ca", "quadrupole_coupling_size_MHz": 2.13, "highest_NQR_line_MHz": 0.456}, "Zn": {"Vzz_1e21_V_per_m2": -0.93, "asymmetry": 0.07, "Vzz_axis": "at 90° to its shortest bond (to F)", "isotope": "67Zn", "quadrupole_coupling_size_MHz": 2.74, "highest_NQR_line_MHz": 0.821}, "F1": {"Vzz_1e21_V_per_m2": 15.4, "asymmetry": 0.17}, "F2": {"Vzz_1e21_V_per_m2": 11.5, "asymmetry": 0.1}}}, "structure": {"cell": {"a": 7.481, "c": 18.254}, "sites": [["Fr", "6c", 0, 0, 0.3846], ["Ca", "3a", 0, 0, 0], ["Zn", "9d", 0.5, 0, 0.5], ["F", "18h", 0.1273, 0.8727, 0.1746], ["F", "18h", 0.1499, 0.8501, 0.9376]], "relaxed_in": "r²SCAN", "starting_structure": "a guess, made by putting other elements into another crystal's structure, with its cell estimated from like compounds, by learned potentials and a fit to DFT's volumes"}, "ground_state": {"method": "r²SCAN", "program": "dft", "energy_above_hull_meV_per_atom": 0, "magnetic_order": "ferromagnetic", "kind_of_order_is_decided_in_this_method": false}, "notes_on_the_results": {"notes": ["At Zn, a coarser mesh of k-points changes the gradient by 15%.", "Among the atoms of Zn, Vzz lies along 3 different directions.", "At Fr, Ca, F1 and F2, a coarser mesh of k-points may change the gradient by up to a quarter, or by 0.04 × 10²¹ V/m² where it is small.", "The remaining notes are on the crystal's structure and ground state.", "The magnetic order is undecided, since the lowest states are too close to rank with confidence.", "The ground state's Fermi level lies about 0.5 eV below a gap of about 5.7 eV, with 2 holes between them for every 18 atoms."]}, "run_times": {"this_property": ["r²SCAN single point with electric field gradients, 2 runs (18 atoms, spin-polarised): 44 s (7×7×7 k-mesh) and 87 s (9×9×9 k-mesh) on 16 vCPUs (Intel Xeon)."]}}